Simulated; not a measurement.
{"formula": "CaLa6Co2", "space_group": "Immm", "property": "relaxed structure and formation energy", "method": {"name": "r²SCAN", "program": "dft", "known_error": "On alloys and other crystals with few anions or none in our tests, it missed measured formation enthalpies by 0.05 eV per atom and volumes by 1.5% on average. Its competing phases and elements may have used any of our builds. Put on one zero, their energies agreed within 0.13 meV per atom in nine of ten, but about one magnetic run in fifty ended in another state."}, "notes": ["A learned potential took the relaxation's first steps, and DFT finished it. No distortion of lower symmetry was looked for, except any that an order of spins or orbitals brings, so the crystal may be unstable against one.", "The hull is built from a list of measured and predicted phases of these elements, in the same method. Most of those were relaxed by a learned potential and then loosely by DFT, which in a few left the potential's cell as it was.", "In our tests the cohesive energies of 22 transition metals missed by 0.4 eV per atom on average, and a compound carries its elements' errors in proportion.", "The states at the Fermi level are averaged over about 0.1 eV.", "A label such as Ca1 counts that element's sites, in the structure's order.", "Our list of phases has no other structure of this formula, so none was compared.", "r²SCAN puts the magnetic metals Cr, Fe and Co too low in energy beside many of their compounds, so one that has been made can seem unstable, most of all where that element is among its competing phases. In our tests, the formation energies of CoSb, Co₂P, Zr₂Co, HfCo₂, FeGe, FeSi and Cr₃Si lay about 0.1 to 0.2 eV per atom above measured ones, but those of Pt's alloys with Cr or Fe (CrPt₃, FePt, FePt₃ and Fe₃Pt) lay about as far below."], "values": {"formation_energy_eV_per_atom": 0.022, "energy_above_hull_meV_per_atom": 69, "cohesive_energy_eV_per_atom": 3.88, "band_gap_eV": 0.0, "states_at_fermi_level_per_eV_per_atom": 0.91, "unenhanced_sommerfeld_coefficient_mJ_per_K2_per_mol_of_atoms": 2.14, "density_g_per_cm3": 5.83, "volume_Å3_per_atom": 31.39, "magnetic_order": "none", "dimensions_of_bonding": 3, "is_polar": false, "nearest_neighbours_Å": {"La–Co": 2.39, "Ca–Co": 3.07, "Ca–La": 3.34}, "neighbours": {"Ca1": "2 Co at 3.07 Å and 8 La (4 at 3.34 and 4 at 3.57 Å)", "Ca2": "12 La (4 at 3.70, 4 at 3.78 and 4 at 4.08 Å) [distorted icosahedron]", "La1": "2 Co at 2.39 and 3.38 Å, 2 Ca at 3.34 and 3.78 Å and 6 La (2 at 3.57, 2 at 3.67 and 2 at 3.82 Å)", "La2": "3 Co (2 at 3.12 and 1 at 3.21 Å), 2 Ca at 3.57 and 4.08 Å and 8 La at 3.67 to 3.89 Å", "La3": "1 Co at 2.51 Å, 6 La at 3.42 to 3.89 Å and 1 Ca at 3.70 Å [2 more Co at 3.50 Å]", "Co1": "8 La (2 at 2.51, 4 at 3.12 and 2 at 3.38 Å, the nearest two 86° apart) and 1 Co at 3.06 Å", "Co2": "4 La (2 at 2.39 and 2 at 3.21 Å, the nearest two 149° apart) and 1 Ca at 3.07 Å"}, "lowest_mixture_of_other_formulas": [{"formula": "La4Co", "space_group": "I4_1/amd", "share_of_atoms": 0.741, "formation_energy_eV_per_atom": -0.05, "structure_is_from": "Alexandria"}, {"formula": "LaCo", "space_group": "P6_3/mmc", "share_of_atoms": 0.148, "formation_energy_eV_per_atom": -0.07, "structure_is_from": "our own calculations"}, {"formula": "Ca", "share_of_atoms": 0.111}], "energy_above_that_mixture_meV_per_atom": 69}, "structure": {"cell": {"a": 9.852, "b": 10.39, "c": 11.041}, "sites": [["Ca", "2a", 0, 0, 0], ["Ca", "2d", 0.5, 0, 0.5], ["La", "8l", 0, 0.2213, 0.2198], ["La", "8m", 0.3048, 0, 0.1744], ["La", "8n", 0.3263, 0.3244, 0], ["Co", "4h", 0, 0.3527, 0.5], ["Co", "4i", 0, 0, 0.2778]], "relaxed_in": "r²SCAN", "before_relaxation": {"source": "a calculated one from the Alexandria database", "space_group": "Immm", "cell": {"a": 9.826, "b": 10.459, "c": 10.912}, "sites": [["Ca", "2a", 0, 0, 0], ["Ca", "2d", 0.5, 0, 0.5], ["La", "8l", 0, 0.2254, 0.2193], ["La", "8m", 0.3026, 0, 0.1758], ["La", "8n", 0.3233, 0.3236, 0], ["Co", "4h", 0, 0.3609, 0.5], ["Co", "4i", 0, 0, 0.2826]]}}, "notes_on_the_results": {"notes": ["The formation energy is relative to fcc Ca, double hcp La and ferromagnetic fcc Co (lower in r²SCAN than its usual form).", "No lower state came from starting with parallel or opposed spins."]}, "run_times": {"relaxation_and_ground_state": ["The learned potential PET-OMat, first guess at the structure, which DFT may not use (18 atoms): 7 s on 4 vCPUs (Intel Xeon).", "r²SCAN single point (18 atoms, 3×3×3 k-mesh, spin-polarised): 2.4 min on 4 vCPUs (Intel Xeon).", "r²SCAN single point, 10 runs: from 9 s (18 atoms, 96 k-points, light settings) to 3.0 min (36 atoms, 48 k-points, spin-polarised, light settings) on 16 vCPUs (Intel Xeon), summing to 13 min.", "r²SCAN relaxation (18 atoms, 72 k-points, 6 steps): 49 s on 16 vCPUs (Intel Xeon).", "r²SCAN single point with band energies (18 atoms, 96 k-points, bands at 90 k-points): 1.7 min on 16 vCPUs (Intel Xeon).", "Together these used 4.3 vCPU-hours."]}}